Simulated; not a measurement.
{"formula": "Sn3PS4F3", "space_group": "R3", "property": "relaxed structure and formation energy", "method": {"name": "r²SCAN", "program": "dft", "known_error": "On compounds other than oxides and halides in our tests, it missed measured formation enthalpies by 0.06 eV per atom and volumes by 1.6% on average. Its competing phases and elements may have used one too. Put on one zero, their energies agreed within 0.13 meV per atom in nine of ten, but about one magnetic run in fifty ended in another state."}, "notes": ["The values with spin–orbit coupling rest on a further run, with no atom moved. All the others leave it out.", "The hull is built from a list of measured and predicted phases of these elements, in the same method. Most of those were relaxed by a learned potential and then loosely by DFT, which in a few left the potential's cell as it was.", "A label such as S1 counts that element's sites, in the structure's order.", "Our list of phases has no other structure of this formula, so none was compared.", "The gap in r²SCAN is typically 20 to 30% too narrow, by our tests."], "caution": "Some of these results are doubtful; see the notes after them.", "values": {"formation_energy_eV_per_atom": -1.195, "energy_above_hull_meV_per_atom": 49, "cohesive_energy_eV_per_atom": 3.71, "band_gap_eV": 2.57, "gap_is_direct": false, "least_direct_gap_eV": 2.81, "density_g_per_cm3": 3.33, "volume_Å3_per_atom": 25.93, "magnetic_order": "none", "formation_energy_with_spin_orbit_eV_per_atom": -1.187, "band_gap_with_spin_orbit_eV": 2.54, "least_direct_gap_with_spin_orbit_eV": 2.77, "dimensions_of_bonding": 3, "is_polar": true, "nearest_neighbours_Å": {"P–S": 2.04, "Sn–F": 2.09}, "neighbours": {"Sn": "2 F at 2.09 and 2.19 Å (80° apart) and 1 S at 2.64 Å [SnF₂S trigonal pyramid; 1 more S at 3.04 Å]", "P": "4 S (1 at 2.04 and 3 at 2.05 Å)", "S1": "1 P at 2.04 Å", "S2": "1 P at 2.05 Å and 1 Sn at 2.64 Å (P–S–Sn 103°)", "F": "2 Sn at 2.09 and 2.19 Å (179° apart)"}, "lowest_mixture_of_other_formulas": [{"formula": "Sn(PF6)F", "space_group": "P1", "share_of_atoms": 0.351, "formation_energy_eV_per_atom": -2.696, "structure_is_by_analogy": true}, {"formula": "SnS", "space_group": "Pnma", "share_of_atoms": 0.26, "formation_energy_eV_per_atom": -0.488, "structure_is_from": "the Materials Project"}, {"formula": "Sn2P2S6", "space_group": "Pc", "share_of_atoms": 0.26, "formation_energy_eV_per_atom": -0.415, "structure_is_from": "the Materials Project"}, {"formula": "Sn2S3", "space_group": "Pnma", "share_of_atoms": 0.13, "formation_energy_eV_per_atom": -0.491, "structure_is_from": "the Materials Project"}], "energy_above_that_mixture_meV_per_atom": 49}, "structure": {"cell": {"a": 12.909, "c": 5.929}, "sites": [["Sn", "9b", 0.092, 0.5293, 0], ["P", "3a", 0, 0, 0.91], ["S", "3a", 0, 0, 0.5659], ["S", "9b", -0.1134, 0.8299, 1.0243], ["F", "9b", 0.099, 0.3897, 0.163]], "relaxed_in": "r²SCAN", "before_relaxation": {"source": "a calculated one from the Open Quantum Materials Database", "space_group": "R3", "cell": {"a": 12.219, "c": 5.549}, "sites": [["Sn", "9b", 0.069, 0.5414, 0], ["P", "3a", 0, 0, 0.7489], ["S", "3a", 0, 0, 0.3696], ["S", "9b", 0.0446, 0.8664, 0.8486], ["F", "9b", 0.1098, 0.397, 0.0948]]}}, "notes_on_the_results": {"notes": ["DFT reaches this structure both by itself and after a learned potential has taken the relaxation's first steps. No distortion of lower symmetry was looked for, except any that an order of spins or orbitals brings, so the crystal may be unstable against one.", "The crystal's relaxation moved far from the starting structure.", "Through its 1 S and 2 F, Sn shares corners with 2 Sn (Sn–F–Sn 179°) and 1 P. Through its 4 S, P shares corners with 3 Sn.", "The formation energy is relative to grey Sn, black P (measured enthalpies usually start from red P or else from white P, which lies higher), orthorhombic S₈ and F₂ molecules.", "No moments survive from a start with parallel spins.", "The band gap is indirect, from a point near k = (0, 0, 0.38) to the zone-boundary point k = (0, 1, 0.5). The least direct gap lies at a point near k = (0.06, 0, 0.46). Here k is in the reciprocal axes of the conventional cell."]}, "run_times": {"relaxation_and_ground_state": ["The learned potential PET-MAD, first guess at the structure, which DFT may not use (11 atoms): 20 s on 4 vCPUs (AMD EPYC).", "r²SCAN single point, 4 runs (11 atoms): from 8 s (28 k-points) to 17 s (36 k-points, spin-polarised) on 4 vCPUs (AMD EPYC), summing to 56 s.", "r²SCAN relaxation, 3 runs (11 atoms): from 9 s (28 k-points, 2 steps) to 46 s (28 k-points, 16 steps) on 4 vCPUs (AMD EPYC), summing to 79 s.", "r²SCAN single point with band energies, 3 runs (11 atoms, 36 k-points): from 15 s (bands at 19 k-points) to 22 s (bands at 59 k-points) on 4 vCPUs (AMD EPYC), summing to 58 s.", "r²SCAN+SOC single point with band energies (11 atoms, 28 k-points, bands at 11 k-points): 9 s on 16 vCPUs (AMD EPYC).", "Together these used 17 vCPU-minutes."]}}